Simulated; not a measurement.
{"formula": "Li4CuAl3O8", "space_group": "R-3m", "property": "relaxed structure and formation energy", "method": {"name": "r²SCAN", "program": "dft", "known_error": "On oxides and halides in our tests, it missed measured formation enthalpies by 0.07 eV per atom and volumes by 1% on average. Its competing phases and elements may have used any of our builds. Put on one zero, their energies agreed within 0.13 meV per atom in nine of ten, but about one magnetic run in fifty ended in another state."}, "notes": ["A learned potential took the relaxation's first steps, and DFT finished it. No distortion of lower symmetry was looked for, except any that an order of spins or orbitals brings, so the crystal may be unstable against one.", "The hull is built from a list of measured and predicted phases of these elements, in the same method. Most of those were relaxed by a learned potential and then loosely by DFT, which in a few left the potential's cell as it was.", "In our tests the cohesive energies of 22 transition metals missed by 0.4 eV per atom on average, and a compound carries its elements' errors in proportion.", "A label such as Li1 counts that element's sites, in the structure's order.", "The formation energy is relative to bcc Li, fcc Cu, fcc Al and O₂ molecules.", "Our list of phases has no other structure of this formula, so none was compared.", "r²SCAN can choose the wrong magnetic order, or give one to a crystal that really has none."], "caution": "Some of these results are doubtful; see the notes after them.", "values": {"formation_energy_eV_per_atom": -2.537, "energy_above_hull_meV_per_atom": 9, "cohesive_energy_eV_per_atom": 5.27, "band_gap_eV": 1.1, "density_g_per_cm3": 3.83, "volume_Å3_per_atom": 8.14, "magnetic_order": "antiferromagnetic", "kind_of_order_is_decided_in_this_method": true, "net_moment_μB_per_formula_unit": 0.0, "dimensions_of_bonding": 3, "is_polar": false, "nearest_neighbours_Å": {"Al–O": 1.91, "Cu–O": 1.97, "Li–O": 2.06}, "neighbours": {"Li1": "6 O at 2.06 Å [LiO₆ octahedron, angles 83 to 97°]", "Li2": "6 O (2 at 2.11 and 4 at 2.12 Å) [LiO₆ octahedron, angles 84 to 96°]", "Cu": "6 O at 1.97 Å [CuO₆ octahedron, angles 85 to 95°]", "Al": "6 O (4 at 1.91 and 2 at 1.92 Å) [AlO₆ octahedron, angles 85 to 95°]", "O1": "3 Al at 1.92 Å and 3 Li at 2.11 Å", "O2": "2 Al at 1.91 Å, 1 Cu at 1.97 Å and 3 Li (1 at 2.06 and 2 at 2.12 Å)"}, "shortest_distances_of_other_pairs_Å": {"Li–Li": 2.82, "Cu–Al": 2.82, "Al–Al": 2.82, "Li–Cu": 2.87, "Li–Al": 2.87}, "lowest_mixture_of_other_formulas": [{"formula": "LiAlO2", "space_group": "R-3m", "share_of_atoms": 0.75, "formation_energy_eV_per_atom": -2.968, "structure_is_from": "the Materials Project"}, {"formula": "LiCuO2", "space_group": "P2_1/c", "share_of_atoms": 0.25, "formation_energy_eV_per_atom": -1.28, "structure_is_from": "OQMD"}], "energy_above_that_mixture_meV_per_atom": 9}, "structure": {"cell": {"a": 5.637, "c": 14.205}, "sites": [["Li", "3a", 0, 0, 0], ["Li", "9e", 0.5, 0, 0], ["Cu", "3b", 0, 0, 0.5], ["Al", "9d", 0.5, 0, 0.5], ["O", "6c", 0, 0, 0.239], ["O", "18h", 0.1612, 0.8388, 0.0937]], "relaxed_in": "r²SCAN", "before_relaxation": {"source": "a calculated one, made by putting other elements into a structure from the Materials Project or the Crystallography Open Database and relaxing it with the learned potential PET-OMat", "space_group": "R-3m", "cell": {"a": 5.704, "c": 14.359}, "sites": [["Li", "3a", 0, 0, 0], ["Li", "9e", 0.5, 0, 0], ["Cu", "3b", 0, 0, 0.5], ["Al", "9d", 0.5, 0, 0.5], ["O", "6c", 0, 0, 0.2393], ["O", "18h", 0.1602, 0.8398, 0.0937]]}}, "notes_on_the_results": {"notes": ["Through its 6 O, Li1 shares edges with 6 Li and 6 Al, and corners with 6 Cu. Through its 6 O, Li2 shares edges with 6 Li, 2 Cu and 4 Al, and corners with 6 Al. Through its 6 O, Cu shares edges with 6 Li and 6 Al, and corners with 6 Li. Through its 6 O, Al shares edges with 6 Li, 2 Cu and 4 Al, and corners with 6 Li.", "A non-collinear magnetic order, of which none was calculated, is likely to be lower.", "Whether the band gap is direct is left open, since the calculated cell, of 32 atoms, is nearly 8 copies of a smaller one, whose bands it folds together.", "Without a U, the gap in r²SCAN of a compound with moments on an open d shell can be several times too narrow."]}, "run_times": {"relaxation_and_ground_state": ["The learned potential PET-MAD, first guess at the structure, which DFT may not use (16 atoms): 9 s on 4 vCPUs (Intel Xeon).", "r²SCAN single point, 10 runs: from 4 s (16 atoms, 108 k-points, light settings) to 55 s (32 atoms, 150 k-points, spin-polarised) on 4 vCPUs, summing to 2.5 min.", "r²SCAN single point (16 atoms, 400 k-points, spin-polarised): 13 s on 16 vCPUs (Intel Xeon).", "r²SCAN relaxation (16 atoms, 5×5×5 k-mesh, spin-polarised, 5 steps): 27 s on 4 vCPUs (Intel Xeon).", "r²SCAN relaxation (32 atoms, 150 k-points, spin-polarised, 5 steps): 4 s on one H100 GPU.", "r²SCAN single point with band energies (32 atoms, 150 k-points, bands at 97 k-points, spin-polarised): 26 s on 16 vCPUs (Intel Xeon 6975P-C).", "r²SCAN single point with band energies (32 atoms, 150 k-points, bands at 20 k-points, spin-polarised): 43 s on 4 vCPUs (Intel Xeon 6975P-C).", "r²SCAN single point with band energies (32 atoms, 150 k-points, bands at 10 k-points, spin-polarised): 3 s on one H100 GPU.", "Together these used 26 vCPU-minutes and 7 s of an H100."]}}